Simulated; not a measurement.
{"formula": "RbMnSn2I8", "space_group": "P-1", "property": "Mössbauer parameters", "of": {"nucleus": "119Sn"}, "method": {"name": "r²SCAN+rVV10", "program": "dft", "known_error": "In our tests its isomer shifts missed 27 measured ones by 0.12 mm/s on average, and its splittings were typically a quarter off, and too large for tin(II)."}, "notes": ["The parameters are for atoms at rest. Velocities are for the γ ray of 23.87 keV. They are calculated without the U, on the structure and in the magnetic order that r²SCAN+U+rVV10 gave. The splitting has the sign of eQVzz, for the excited level's tabulated quadrupole moment Q of −132 mb (Stone, IAEA, INDC(NDS)-0833, 2021). A site's number counts its element's sites in the structure's order.", "The hyperfine field rests on the calculated magnetic order, leaves out its orbital and dipolar parts, and isn't given as a value. At Sb in Pd₂MnSb it was 15% too large (Phys. Rev. C 13, OSTI 7362589).", "The isomer shift is against CaSnO₃ or SnO₂, from the density at the nucleus by a straight line that is fitted to the measured shifts of 27 sites. How well it ranks similar crystals hasn't been tested.", "Spin–orbit coupling is left out, which can move the gradients at and beside Sn and I. In our tests it moved some heavy elements' by next to nothing, and Bi's in Bi₂Se₃ by over half.", "The gradients are those of the magnetic state, whose order, uneven filling of the orbitals or slight distortion can give a site a gradient or an asymmetry that the structure's symmetry forbids.", "Where the asymmetry is near 1, the signs and Vzz's axis say little.", "The remaining notes are on the crystal's structure and ground state.", "In our tests on five chlorides and bromides, the gap in r²SCAN with a U was up to 1.5 eV too narrow.", "r²SCAN+U+rVV10 can choose the wrong magnetic order, or give one to a crystal that really has none."], "caution": "The crystal's structure or ground state is in some doubt; see the notes after the results.", "structure": {"cell": {"a": 7.384, "b": 14.559, "c": 9.29, "alpha": 87.58, "beta": 73.05, "gamma": 93.2}, "sites": [["Rb", "2i", 0.0066, 0.7477, 0.9926], ["Mn", "2i", 0.0014, 0.7498, 0.5008], ["Sn", "2i", 0.4528, 0.9601, 0.255], ["Sn", "2i", 0.465, 0.4554, 0.256], ["I", "2i", 0.179, 0.6158, 0.6292], ["I", "2i", 0.188, 0.1141, 0.627], ["I", "2i", 0.1962, 0.879, 0.6291], ["I", "2i", 0.2119, 0.363, 0.6336], ["I", "2i", 0.2363, 0.027, 0.0346], ["I", "2i", 0.2365, 0.5264, 0.0397], ["I", "2i", 0.3408, 0.7692, 0.2218], ["I", "2i", 0.3489, 0.2653, 0.2187]], "relaxed_in": "r²SCAN+U+rVV10 (U = 1.7 eV on Mn)", "starting_structure": "a calculated one from the Alexandria database"}, "values": {"sites": {"Sn1": {"isomer_shift_mm_per_s": 3.71, "quadrupole_splitting_mm_per_s": 0.81, "Vzz_1e21_V_per_m2": -9.02, "asymmetry": 0.75, "Vzz_axis": "at 33° to its shortest bond (to I)", "contact_hyperfine_field_T": null}, "Sn2": {"isomer_shift_mm_per_s": 3.7, "quadrupole_splitting_mm_per_s": 0.82, "Vzz_1e21_V_per_m2": -8.86, "asymmetry": 0.87, "Vzz_axis": "at 37° to its shortest bond (to I)", "contact_hyperfine_field_T": null}}, "mean_isomer_shift_mm_per_s": 3.71}, "ground_state": {"method": "r²SCAN+U+rVV10", "program": "dft", "energy_above_hull_meV_per_atom": 105, "magnetic_order": "antiferromagnetic"}, "notes_on_the_results": {"notes": ["At Sn1 the calculation gives a contact hyperfine field of size 3.2 T.", "At Sn2 the calculation gives a contact hyperfine field of size 0.2 T.", "By Löwdin's projections, Sn1's valence shell holds 1.93 s and 1.70 p electrons, of which the p orbital along the axis of Vzz holds 0.63 electrons, and the two across it 0.53 each on average; Sn2's valence shell holds 1.93 s and 1.69 p electrons, of which the p orbital along the axis of Vzz holds 0.63 electrons, and the two across it 0.53 each on average. These counts move charge from anions to cations, so they compare only between sites with like neighbours, and to about 0.03 electron. In our tests an imbalance of under 0.2 electron followed the gradient poorly. In a few test crystals an s electron was worth about +3.6 mm/s of shift, and a p electron −0.4.", "The remaining notes are on the crystal's structure and ground state.", "The crystal's relaxation began in space group P-1 with 12 atoms in the primitive cell, and didn't keep that symmetry.", "The electrons with a U may settle in several states, and this is the lowest that a search found in this cell.", "The ground state's band edges weren't searched for again with spin–orbit coupling, so its gap with that may be too wide."]}, "run_times": {"this_property": ["r²SCAN+rVV10 single point, 3 runs (48 atoms, spin-polarised): from 7.1 min (12 k-points) to 17 min (24 k-points) on 16 vCPUs (Intel Xeon), summing to 39 min.", "r²SCAN+rVV10 single point with electric field gradients (48 atoms, 24 k-points, spin-polarised): 15 min on 16 vCPUs (Intel Xeon).", "Together these used 14 vCPU-hours."]}}